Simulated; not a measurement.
{"formula": "TiSnO4", "space_group": "Cmmm", "property": "Mössbauer parameters", "of": {"nucleus": "119Sn"}, "method": {"name": "r²SCAN", "program": "dft", "known_error": "In our tests its isomer shifts missed 27 measured ones by 0.12 mm/s on average, and its splittings were typically a quarter off, and too large for tin(II)."}, "notes": ["The parameters are for atoms at rest. Velocities are for the γ ray of 23.87 keV. The splitting has the sign of eQVzz, for the excited level's tabulated quadrupole moment Q of −132 mb (Stone, IAEA, INDC(NDS)-0833, 2021).", "The isomer shift is against CaSnO₃ or SnO₂, from the density at the nucleus by a straight line that is fitted to the measured shifts of 27 sites. How well it ranks similar crystals hasn't been tested.", "Spin–orbit coupling is left out, which can move the gradients at and beside Sn. In our tests it moved some heavy elements' by next to nothing, and Bi's in Bi₂Se₃ by over half.", "The remaining notes are on the crystal's structure and ground state.", "The gap in r²SCAN is typically 20 to 30% too narrow, by our tests."], "values": {"sites": {"Sn": {"isomer_shift_mm_per_s": 0.08, "quadrupole_splitting_mm_per_s": 0.46, "Vzz_1e21_V_per_m2": -5.36, "asymmetry": 0.45, "Vzz_axis": "along c"}}}, "structure": {"cell": {"a": 6.619, "b": 6.643, "c": 3.071}, "sites": [["Ti", "2a", 0, 0, 0], ["Sn", "2c", 0.5, 0, 0.5], ["O", "4g", 0.2969, 0, 0], ["O", "4j", 0, 0.1871, 0.5]], "relaxed_in": "r²SCAN", "starting_structure": "a calculated one from the Materials Project"}, "ground_state": {"method": "r²SCAN", "program": "dft", "energy_above_hull_meV_per_atom": 25, "magnetic_order": "none"}, "notes_on_the_results": {"notes": ["By Löwdin's projections, Sn's valence shell holds 0.80 s and 1.44 p electrons, of which the p orbital along the axis of Vzz holds 0.48 electrons, and the two across it 0.48 each on average. These counts move charge from anions to cations, so they compare only between sites with like neighbours, and to about 0.03 electron. In our tests an imbalance of under 0.2 electron followed the gradient poorly. In a few test crystals an s electron was worth about +3.6 mm/s of shift, and a p electron −0.4."]}, "run_times": {"this_property": ["r²SCAN single point with electric field gradients (6 atoms, 512 k-points): 5 s on 4 vCPUs (AMD EPYC).", "r²SCAN single point (6 atoms, 512 k-points): 6 s on 4 vCPUs (AMD EPYC).", "Together these used 44 vCPU-seconds."]}}